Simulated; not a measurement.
{"formula": "MgRh4Ga3", "space_group": "Pmmm", "property": "orbital make-up of the electronic states", "method": {"name": "r²SCAN, with Löwdin's projections of the states", "program": "our DFT code", "known_error": "In our tests on 61 crystals, our DFT code and VASP agreed within 0.05 eV on a centre and 1 point on a share nine times in ten, but another choice of orbitals often changes a share by 10 to 60% of itself, and typically moves a centre by 0.1 eV, or by 0.3 for an early metal's d and 0.7 for a metal's p."}, "notes": ["Our DFT code projects the states on free atoms' orbitals, made orthogonal by Löwdin's method, and our own script averages over energy, so counts and shares are approximate.", "A shell's centre is the mean energy of the middle 80% of its filled states, over all its element's atoms, and its marks are the means around their 10% and 90% points. Its count includes its share of the bonds, so a formally empty shell has one too.", "Energies are from the Fermi level, and states are counted down to −12 eV, or −17 for Ga 4s and Ga 4p. A shell may have gaps between its marks, so its centre is a mean and needn't be a level. Weight in a distant band can pull a mark far out, and the centre too.", "Densities of states are of both spins, and are converged to about 5%, except beside narrow peaks and in dips. Those at the Fermi level are averaged over about 0.1 eV, so beside a steep edge they take in its tail.", "The rest of the states lies in shells that aren't named, such as most elements' outer s, or in no orbital, as between the atoms. Most metals' empty p shells aren't projected on, so their neighbours' counts and shares take in part of that weight."], "values": {"filled_shells": {"Rh 4d": {"electrons_per_atom": 8.5, "centre_eV": -2.74, "lower_mark_eV": -5.0, "upper_mark_eV": -1.2}, "Ga 4s": {"electrons_per_atom": 1.0, "centre_eV": -7.74, "lower_mark_eV": -9.7, "upper_mark_eV": -4.3}, "Ga 4p": {"electrons_per_atom": 2.1, "centre_eV": -4.29, "lower_mark_eV": -8.0, "upper_mark_eV": -1.5}}, "states_at_the_fermi_level_per_eV_per_atom": 0.18, "mean_states_per_eV_per_atom_in_ranges_from_the_fermi_level": {"−1.5 to 0 eV": 0.54, "−0.3 to 0 eV": 0.21, "0 to 0.3 eV": 0.14, "0 to 1.5 eV": 0.36}, "shares_at_the_fermi_level_percent": {"Rh 4d": 70, "Ga 4p": 18, "Ga 4s": 3, "the rest": 9}, "states_at_the_fermi_level_per_eV_per_atom_of_its_element": {"Rh 4d": 0.25, "Ga 4s": 0.014, "Ga 4p": 0.089}}, "structure": {"cell": {"a": 3.016, "b": 4.262, "c": 8.523}, "sites": [["Mg", "1a", 0, 0, 0], ["Rh", "1f", 0.5, 0.5, 0], ["Rh", "1h", 0.5, 0.5, 0.5], ["Rh", "2s", 0.5, 0, 0.261], ["Ga", "1c", 0, 0, 0.5], ["Ga", "2r", 0, 0.5, 0.2444]], "relaxed_in": "r²SCAN", "starting_structure": "a calculated one from the Alexandria database"}, "ground_state": {"method": "r²SCAN", "program": "our DFT code", "energy_above_hull_meV_per_atom": 14, "magnetic_order": "none"}, "notes_on_the_results": {"notes": ["Within 1.5 eV of the Fermi level the density of states, per eV and atom and averaged over about 0.1 eV, is highest (1.39) at the lower end of that range. Within 1.5 eV of the Fermi level it is lowest (0.14) at +0.15 eV.", "The remaining notes are on the crystal's structure and ground state.", "The crystal lies 14 meV per atom above another structure of this formula, one built by analogy with a form of HoRh₄Ga₃, in space group R-3m."]}, "run_times": {"this_property": ["Our DFT code, r²SCAN single point with density of states (8 atoms, 384 k-points, 2,816-point k-mesh for the density of states): 21 s on 16 vCPUs (AMD EPYC)."]}}